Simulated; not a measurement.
{"formula": "CaTiF5", "space_group": "P2_1/c", "property": "magnetic ordering temperature, exchange couplings and magnons", "method": {"name": "r²SCAN+U (U = 1.4 eV on Ti) fit to collinear orders' energies, with a classical Monte Carlo", "program": "The DFT code and UppASD 6.0.2", "known_error": "On oxides and fluorides with a U it was mostly too low, and came within a quarter of the measured ordering temperature for 7 of 9 in our first test but only 1 of 11 in a second, where it gave 0.1 to 2 times the measured one, and it was far too high for a ferromagnetic iodide."}, "notes": ["These values belong to the calculated collinear order, which may well not be the real one, and another order would have others.", "The couplings are from the energies of collinear orders, with the relaxed crystal held. 14 runs were made, in cells of up to 56 atoms. The k-meshes have 12 to 24 points.", "The Curie–Weiss temperature is much rougher than an ordering temperature, and can have the wrong sign where couplings compete.", "A coupling's neighbours are the number of such pairs that an atom of its first site has, on average.", "With the same couplings, quantum spins S would have mean-field and Curie–Weiss temperatures (S + 1)/S times as large as these classical ones.", "With a U the couplings and magnons may still be too strong. Classical spins order too low, which can hide that in the temperature.", "The remaining notes are on the crystal's structure and ground state.", "In our tests on five chlorides and bromides, the gap in r²SCAN with a U was up to 1.5 eV too narrow. We have tested no fluoride, whose gap may be several eV too narrow.", "r²SCAN+U can choose the wrong magnetic order, or give one to a crystal that really has none.", "A U can give moments to a compound with one d electron that really has none, as it does the metal SrVO₃, and VO₂, whose ions really pair."], "caution": "Some of these results are doubtful; see the notes after them.", "structure": {"cell": {"a": 5.611, "b": 10.139, "c": 7.669, "beta": 109.6}, "sites": [["Ca", "4e", 0.0307, 0.0197, 0.2563], ["Ti", "4e", 0.395, 0.2464, 0.6005], ["F", "4e", 0.1069, 0.1174, 0.558], ["F", "4e", 0.1416, 0.1128, 0.0008], ["F", "4e", 0.3149, 0.6401, 0.3542], ["F", "4e", 0.3421, 0.1933, 0.3361], ["F", "4e", 0.3749, 0.6043, 0.8068]], "relaxed_in": "r²SCAN+U (U = 1.4 eV on Ti)", "starting_structure": "a calculated one from the Alexandria database"}, "values": {"curie_temperature_K": null, "mean_field_temperature_K": 7.6, "curie_weiss_temperature_K": 7.6, "model_keeps_the_order": true, "magnon_bandwidth_meV": 7.8, "mean_spins_with_what_they_induce_μB": {"Ti": 1.0}, "chief_couplings": [{"pair": "Ti–Ti", "distance_Å": 3.84, "neighbours": 2, "J_meV": 0.97}, {"pair": "Ti–Ti", "distance_Å": 6.51, "neighbours": 1, "J_meV": 0.01}]}, "ground_state": {"method": "r²SCAN+U", "program": "dft", "energy_above_hull_meV_per_atom": 14, "magnetic_order": "ferromagnetic", "kind_of_order_is_decided_in_this_method": false}, "notes_on_the_results": {"notes": ["They are fitted to E = −Σ J e·e over pairs of unit vectors, so a positive J favours parallel spins. There are 7 couplings, out to 6.5 Å, which take in those of longer bonds. Of the couplings, 5 are too small to tell from none, and taken as none. The fit misses the energies by 0.01 meV per spin, where those energies span 2.0 meV per spin.", "All of one atom's couplings add up to: Ti +1.95 meV.", "In the model this order is stable against every small turn, so no spiral, canting or other order lies lower.", "In a classical Monte Carlo (UppASD) it orders at 0.62 K, against 7.6 K in mean field. Its couplings of over a twentieth of the strongest join the spins only into chains. The Monte Carlo's figure then rests on what little holds the order together, and on the shape of the sample that was simulated, so it isn't given as a value. Whether and where the real crystal orders would also depend on quantum fluctuations and on the anisotropy, which is left out.", "The magnons are from linear spin-wave theory without anisotropy, and some spins twist almost freely, at least in one direction, so no stiffness is given for the long waves.", "The remaining notes are on the crystal's structure and ground state.", "Another structure of this formula, a measured one (COD 1545629) in space group C2/c, lies 14 meV per atom below the crystal.", "The magnetic order is undecided, since the lowest states are too close to rank with confidence."]}, "run_times": {"this_property": ["r²SCAN+U single point, 14 runs (spin-polarised): from 14 s to 43 s (both of those: 56 atoms, 12 k-points) on 16 vCPUs (Intel Xeon), summing to 6.0 min.", "UppASD, classical Heisenberg Monte Carlo temperature scan with the model's ground state and spin waves (4 spins and 6 couplings per cell, supercells of some thousands of spins): 20 s on 16 vCPUs (AMD EPYC).", "Together these used 1.7 vCPU-hours."]}}